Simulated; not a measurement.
{"formula": "Ca7In3N2", "space_group": "Cmmm", "property": "electric field gradients and quadrupole couplings", "method": {"name": "r²SCAN", "program": "dft", "known_error": "In our tests on 74 crystals, 83 quadrupole couplings of various elements lay typically 10% from the measured ones, and within 25% four times in five, though small ones can be far off."}, "notes": ["Spin–orbit coupling is left out, which can move the gradients at and beside In. In our tests it moved some heavy elements' by next to nothing, and Bi's in Bi₂Se₃ by over half."], "caution": "Some of these results are doubtful; see the notes after them.", "structure": {"cell": {"a": 4.895, "b": 24.673, "c": 4.884}, "sites": [["Ca", "2a", 0, 0, 0], ["Ca", "4i", 0, 0.1964, 0], ["Ca", "4i", 0, 0.3991, 0], ["Ca", "4j", 0, 0.0996, 0.5], ["In", "2c", 0.5, 0, 0.5], ["In", "4j", 0, 0.2895, 0.5], ["N", "4i", 0, 0.1026, 0]], "relaxed_in": "r²SCAN", "starting_structure": "a calculated one, made by putting other elements into a structure from the Materials Project or the Crystallography Open Database and relaxing it with the learned potential PET-OMat"}, "values": {"sites": null}, "ground_state": {"method": "r²SCAN", "program": "dft", "energy_above_hull_meV_per_atom": 19, "magnetic_order": "none"}, "notes_on_the_results": {"notes": ["The gradients are for atoms at rest. Vzz is the tensor's principal value of largest size, in 10²¹ V/m², and η its asymmetry. C_Q is the size of eQVzz/h, for ¹¹⁵In, which has spin 9/2 and Q = +772 mb (Stone, IAEA, INDC(NDS)-0833, 2021). A site's number counts its element's sites in the structure's order. None is given as a value, since a gradient at In didn't settle.", "The gradient at In1 didn't settle, since its Vzz of about −13.39 changes by 3.73 on a coarser mesh of k-points.", "At In2, Vzz = +2.93 along b and η = 0.50, so ¹¹⁵In has C_Q = 54.6 MHz and its highest NQR line at 8.92 MHz. A coarser mesh of k-points changes it by 19%.", "By Löwdin's projections, In2's p orbital along the axis of Vzz holds 0.82 electrons, and the two across it 0.87 each on average. These counts move charge from anions to cations, so they compare only between sites with like neighbours, and to about 0.03 electron. In our tests an imbalance of under 0.2 electron followed the gradient poorly.", "Vzz at other sites: Ca1 −6.59, Ca2 −4.76, Ca3 −8.34, Ca4 −8.91, N +0.24.", "At another element's site that isn't called unsure, a coarser mesh of k-points may change the gradient by up to a quarter, or by 0.04 × 10²¹ V/m² where it is small."]}, "run_times": {"this_property": ["r²SCAN single point with electric field gradients (12 atoms, 640 k-points): 12 s on 16 vCPUs (AMD EPYC).", "r²SCAN single point with electric field gradients (12 atoms, 280 k-points): 28 s on 4 vCPUs (AMD EPYC).", "r²SCAN single point (12 atoms, 280 k-points): 39 s on 4 vCPUs (AMD EPYC).", "Together these used 7.7 vCPU-minutes."]}}